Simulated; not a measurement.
{"formula": "ScOBr", "space_group": "Pmmn", "property": "lattice thermal conductivity", "of": {"temperature_K": 600}, "method": {"name": "the phonons' Boltzmann equation with three-phonon, four-phonon and isotope scattering, and wave-like tunnelling between branches, on forces from r²SCAN+rVV10", "program": "The DFT code, phono3py 4.13 and FourPhonon 1.3, with our own scripts for the force constants", "known_error": "In our test of r²SCAN+rVV10 near 300 K on 14 crystals of layers or chains, and none of molecules, it was typically a factor of 1.4 from the measured value, and mostly too high."}, "notes": ["The conductivity is a mean over directions, for the perfect lattice as it is at 0 K, whether or not that survives to this temperature.", "The force constants were fitted to the forces in 156 randomly displaced supercells, with Born charges found by perturbation theory with r²SCAN.", "The strongest bonds set the cubic forces' share, which says little of a loosely held atom.", "The carriers' medians are weighted by the heat that each mode carries, and that of the free path needn't be the product of the other two. These medians follow whichever modes still carry the heat, so more scattering can raise them.", "Branches are counted from the lowest at each wavevector.", "The phonons' mesh has 2,023 wavevectors, and a listed mode's share of the heat is that of all its equivalent wavevectors together. The modes nearest Γ also stand for the longer waves that the mesh misses, so their shares, and those of the lowest frequencies, depend on the mesh. The four-phonon rates are sampled at random, so the lifetime and share of a mode that is scattered mostly that way can be far off.", "Tunnelling between branches is in the conductivity, and is left out of the shares of the heat and of the medians.", "The grains' walls are taken to scatter every phonon.", "Wavevectors q are in the reciprocal axes of the conventional cell.", "The remaining notes are on the crystal's structure and ground state.", "The gap in r²SCAN+rVV10 is typically 20 to 30% too narrow, by our tests."], "caution": "Some of these results are doubtful; see the notes after them.", "structure": {"origin_choice": 2, "cell": {"a": 3.547, "b": 3.936, "c": 8.656}, "sites": [["Sc", "2a", 0.25, 0.25, 0.1066], ["O", "2b", 0.25, 0.75, 0.0319], ["Br", "2b", 0.25, 0.75, 0.6654]], "relaxed_in": "r²SCAN+rVV10", "starting_structure": "a measured one from the Crystallography Open Database"}, "values": {"conductivity_W_per_m_K": 2.7, "conductivity_by_axis_W_per_m_K": {"a": null, "b": 3.9, "c": null}, "isotopically_pure_conductivity_W_per_m_K": 2.7, "conductivity_in_100_nm_grains_W_per_m_K": 2.5, "frequency_below_which_heat_is_carried_in_100_nm_grains_cm-1": {"50%": 151, "90%": 474}, "percent_of_heat_by_the_lowest_three_branches_in_100_nm_grains": 23, "lattice_thermal_diffusivity_mm2_per_s": 1.4, "isochoric_heat_capacity_MJ_per_m3_K": 1.96, "heat_carriers": {"median_free_path_nm": 2.5, "median_speed_km_per_s": 3.1, "median_lifetime_ps": 0.93, "percent_of_heat_capacity_that_carries_half_the_heat": 11}, "frequency_below_which_heat_is_carried_cm-1": {"50%": 135, "90%": 464}, "percent_of_heat_by_frequency_cm-1": {"0 to 100": 36, "100 to 200": 23, "200 to 300": 11, "300 to 400": 11, "400 to 500": 12, "500 to 600": 6, "over 600": 2}, "percent_of_heat_by_branch": {"1": 8, "2": 10, "3": 10, "4": 13, "5": 8, "6": 4, "7 to 18": 48}, "modes_that_carry_the_most_heat": [{"branch": 2, "at": "q = (0, 1/17, 0)", "equivalent_wavevectors": 2, "frequency_cm-1": 19, "speed_km_per_s": 3.6, "lifetime_ps": 82, "percent_of_heat": 2.6}, {"branch": 2, "at": "q = (0, 1/17, 1/7)", "equivalent_wavevectors": 4, "frequency_cm-1": 22, "speed_km_per_s": 3.3, "lifetime_ps": 34, "percent_of_heat": 1.7}, {"branch": 2, "at": "q = (1/17, 0, 0)", "equivalent_wavevectors": 2, "frequency_cm-1": 19, "speed_km_per_s": 2.8, "lifetime_ps": 27, "percent_of_heat": 0.6}, {"branch": 2, "at": "q = (1/17, 1/17, 1/7)", "equivalent_wavevectors": 8, "frequency_cm-1": 26, "speed_km_per_s": 2.5, "lifetime_ps": 9.2, "percent_of_heat": 0.5}, {"branch": 4, "at": "q = (2/17, 0, 1/7)", "equivalent_wavevectors": 4, "frequency_cm-1": 67, "speed_km_per_s": 5.4, "lifetime_ps": 4.3, "percent_of_heat": 0.4}, {"branch": 2, "at": "q = (1/17, 0, 1/7)", "equivalent_wavevectors": 4, "frequency_cm-1": 21, "speed_km_per_s": 2.5, "lifetime_ps": 15, "percent_of_heat": 0.4}, {"branch": 2, "at": "q = (0, 1/17, 2/7)", "equivalent_wavevectors": 4, "frequency_cm-1": 27, "speed_km_per_s": 2.8, "lifetime_ps": 16, "percent_of_heat": 0.4}, {"branch": 2, "at": "q = (1/17, 1/17, 0)", "equivalent_wavevectors": 4, "frequency_cm-1": 24, "speed_km_per_s": 2.6, "lifetime_ps": 12, "percent_of_heat": 0.4}], "heat_capacity_weighted_anharmonic_linewidth_percent_of_frequency": 6.5, "that_linewidth_without_four_phonon_scattering_percent": 3.4, "cubic_forces_at_classical_thermal_displacements_percent_of_harmonic": 21, "four_phonon_percent_of_heat_carrying_phonons_scattering": 26, "tunnelling_percent_of_conductivity": 9}, "ground_state": {"method": "r²SCAN+rVV10", "program": "dft", "energy_above_hull_meV_per_atom": 0, "magnetic_order": "none"}, "notes_on_the_results": {"notes": ["The lowest value by direction isn't settled, since much of it is tunnelling between modes, which this method overestimates across weakly bound layers or chains. So only the highest counts as a value.", "The conductivity would be 84% higher without four-phonon scattering, and 2% lower in the relaxation-time approximation. The rise without four-phonon scattering is more than those collisions' share suggests, partly since it rests on modes with little other scattering, which are sampled coarsely.", "Our own correction for the longest sound waves, which phono3py's mesh samples poorly, gives 3% of the conductivity.", "Tunnelling isn't calculated again for the mean values without four-phonon scattering, with one isotope of each element and in grains, but is held at 0.24 W/(m K).", "By the fitted force constants, the lowest optical mode at Γ is 48 cm⁻¹, moving the atoms mostly along b, with 100% of its kinetic energy on Br; and the lowest mode of the waves that double the cell, at q = (1/2, 0, 1/2), is 15 cm⁻¹, moving the atoms mostly along b, with 100% of its kinetic energy on Br. Under 40 cm⁻¹ the fit can be off by tens of cm⁻¹, and can hide a weak instability.", "At 600 K its phonons are strongly damped. Heat then also shifts their frequencies, which is left out, and can change the value by a third or more.", "A separate calculation of its harmonic spectrum, by frozen waves, found no imaginary mode at its own wavevectors.", "The remaining notes are on the crystal's structure and ground state.", "Learned potentials relaxed some other structures of this formula and put them higher, and DFT didn't calculate them, so one may still be lower."]}, "run_times": {"this_property": ["Drawing of randomly displaced supercells: 1 s on 4 vCPUs (AMD EPYC).", "r²SCAN+rVV10 single point, 160 runs: from 6 s (18 atoms, 8 k-points) to 23 s (30 atoms, 8 k-points) on 4 vCPUs (AMD EPYC), summing to 35 min.", "r²SCAN DFPT permittivity and Born charges with their ground state (6 atoms, 80 k-points, further k-points of its own for the field's response): 20 s on 4 vCPUs (AMD EPYC).", "phono3py and FourPhonon, phonon Boltzmann transport with three-phonon scattering and randomly sampled four-phonon processes, after a fit of force constants to given forces (6 atoms, 2,023 three-phonon q-points): 4.1 min on 16 vCPUs (AMD EPYC).", "Together these used 3.5 vCPU-hours."]}}